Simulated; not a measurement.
{"series": "Core levels of the products of the adsorption of MoO2Cl2 on GaN(10-10)", "what_changes": "how the surface is ended", "about": "These values are gathered from the members' own records, and the series may have further members that aren't given here. A pair of members is compared in the methods that have both. The methods disagree on it if two put it in opposite orders, each by more than any stated margin, and it's otherwise too close to tell if one is within that margin. Signs are counted likewise. A percentage is null where the mean size is within the margin. Agreement between methods doesn't show that they're right.", "quantities": [{"quantity": "Mo 3d5/2 binding energy from the clean face's vacuum level, in eV", "methods_and_checks": ["Plane-wave PAW DFT in VASP 6.6.1, as the difference of total energies with and without a core hole, corrected on a surface for the hole's periodic images. Each functional takes the same structure, which r²SCAN+rVV10 in our DFT code relaxed, mostly from a learned potential's proposal. Each element's binding energies are tied to one measured line, so the functionals' agreement on their size shows little, and it's their changes between members that test them. The runs have a frozen core, and on our test molecules r²SCAN's 2p shifts of Al, Si, P and S were on average 6 to 7% larger than all-electron PySCF's, by up to 0.6 eV, and some metals' were off by as large a share or more. A small shift whose initial- and final-state parts nearly cancel can be off by a larger one. A member with unlike atoms of an element gives the sort that its note names. Unless the quantity names an element, that atom can be of another element from one member to the next, as the one that binds comes first. Outside metals each face has its own zero, its vacuum level, so a change of binding energy between faces includes that of their potentials, and spectra wouldn't show it as it stands. Members can differ in their site and coverage, and their own records have the known errors."], "members": [{"member": "bare GaN(10-10)", "note": "3d5/2 of Mo in Cl2MoO2, bonded to 2 O and 2 Cl, and to N of the surface; its own record has a doubt; its sort is unchecked against measurements. Its energy was slow to settle, probably as electrons drifted into a level that the hole pulls down, so every functional's value may include some or all of that transfer.", "r²SCAN": 236.71, "HSE06": 237.54, "PBEsol": 236.34}, {"member": "GaN(10-10), with one F on each top Ga and one H on each top N", "note": "3d5/2 of Mo in Cl2MoO2, bonded to 2 O and 2 Cl, and to 2 F of the surface; its own record has a doubt; its sort is unchecked against measurements. Its energy was slow to settle, probably as electrons drifted into a level that the hole pulls down, so every functional's value may include some or all of that transfer.", "HSE06": 239.88, "PBEsol": 238.42}]}, {"quantity": "shift from free MoO2Cl2's Mo bonded to 2 O and 2 Cl, in eV", "methods_and_checks": ["Plane-wave PAW DFT in VASP 6.6.1, as the difference of total energies with and without a core hole, corrected on a surface for the hole's periodic images. Each functional takes the same structure, which r²SCAN+rVV10 in our DFT code relaxed, mostly from a learned potential's proposal. Each element's binding energies are tied to one measured line, so the functionals' agreement on their size shows little, and it's their changes between members that test them. The runs have a frozen core, and on our test molecules r²SCAN's 2p shifts of Al, Si, P and S were on average 6 to 7% larger than all-electron PySCF's, by up to 0.6 eV, and some metals' were off by as large a share or more. A small shift whose initial- and final-state parts nearly cancel can be off by a larger one. A member with unlike atoms of an element gives the sort that its note names. Unless the quantity names an element, that atom can be of another element from one member to the next, as the one that binds comes first. Outside metals each face has its own zero, its vacuum level, so a change of binding energy between faces includes that of their potentials, and spectra wouldn't show it as it stands. Members can differ in their site and coverage, and their own records have the known errors."], "members": [{"member": "bare GaN(10-10)", "note": "3d5/2 of Mo in Cl2MoO2, bonded to 2 O and 2 Cl, and to N of the surface; counted from free MoO2Cl2's Mo bonded to 2 O and 2 Cl; its own record has a doubt; its sort is unchecked against measurements. Its energy was slow to settle, probably as electrons drifted into a level that the hole pulls down, so every functional's value may include some or all of that transfer.", "r²SCAN": -2.9, "HSE06": -2.73, "PBEsol": -2.81}, {"member": "GaN(10-10), with one F on each top Ga and one H on each top N", "note": "3d5/2 of Mo in Cl2MoO2, bonded to 2 O and 2 Cl, and to 2 F of the surface; counted from free MoO2Cl2's Mo bonded to 2 O and 2 Cl; its own record has a doubt; its sort is unchecked against measurements. Its energy was slow to settle, probably as electrons drifted into a level that the hole pulls down, so every functional's value may include some or all of that transfer.", "HSE06": -0.39, "PBEsol": -0.72}]}, {"quantity": "Cl 2p3/2 binding energy from the clean face's vacuum level, in eV", "methods_and_checks": ["Plane-wave PAW DFT in VASP 6.6.1, as the difference of total energies with and without a core hole, corrected on a surface for the hole's periodic images. Each functional takes the same structure, which r²SCAN+rVV10 in our DFT code relaxed, mostly from a learned potential's proposal. Each element's binding energies are tied to one measured line, so the functionals' agreement on their size shows little, and it's their changes between members that test them. The runs have a frozen core, and on our test molecules r²SCAN's 2p shifts of Al, Si, P and S were on average 6 to 7% larger than all-electron PySCF's, by up to 0.6 eV, and some metals' were off by as large a share or more. A small shift whose initial- and final-state parts nearly cancel can be off by a larger one. A member with unlike atoms of an element gives the sort that its note names. Unless the quantity names an element, that atom can be of another element from one member to the next, as the one that binds comes first. Outside metals each face has its own zero, its vacuum level, so a change of binding energy between faces includes that of their potentials, and spectra wouldn't show it as it stands. Members can differ in their site and coverage, and their own records have the known errors."], "members": [{"member": "bare GaN(10-10)", "note": "2p3/2 of Cl in Cl2MoO2, bonded to Mo, and to Ga of the surface; its sort is unchecked against measurements", "r²SCAN": 203.9, "HSE06": 203.9, "PBEsol": 203.93}, {"member": "GaN(10-10), with one F on each top Ga and one H on each top N", "note": "2p3/2 of Cl in Cl2MoO2, bonded to Mo; its sort is unchecked against measurements", "r²SCAN": 204.57, "HSE06": 204.64, "PBEsol": 204.56}], "agreement": {"margin": 0.1, "all methods": {"on_each_member's_sign": {"agree": 2, "disagree": 0}, "on_each_pair's_order": {"agree": 1, "disagree": 0}}, "HSE06 against r²SCAN": {"on_each_member's_sign": {"agree": 2, "disagree": 0}, "on_each_pair's_order": {"agree": 1, "disagree": 0}, "mean_difference": 0.035, "mean_absolute_difference_as_percent_of_the_mean_size": 0.0, "mean_absolute_difference_in_changes_between_members_as_percent_of_their_mean_size": 10.4}, "PBEsol against r²SCAN": {"on_each_member's_sign": {"agree": 2, "disagree": 0}, "on_each_pair's_order": {"agree": 1, "disagree": 0}, "mean_difference": 0.01, "mean_absolute_difference_as_percent_of_the_mean_size": 0.0, "mean_absolute_difference_in_changes_between_members_as_percent_of_their_mean_size": 6.0}}}, {"quantity": "shift from free MoO2Cl2's Cl bonded to Mo, in eV", "methods_and_checks": ["Plane-wave PAW DFT in VASP 6.6.1, as the difference of total energies with and without a core hole, corrected on a surface for the hole's periodic images. Each functional takes the same structure, which r²SCAN+rVV10 in our DFT code relaxed, mostly from a learned potential's proposal. Each element's binding energies are tied to one measured line, so the functionals' agreement on their size shows little, and it's their changes between members that test them. The runs have a frozen core, and on our test molecules r²SCAN's 2p shifts of Al, Si, P and S were on average 6 to 7% larger than all-electron PySCF's, by up to 0.6 eV, and some metals' were off by as large a share or more. A small shift whose initial- and final-state parts nearly cancel can be off by a larger one. A member with unlike atoms of an element gives the sort that its note names. Unless the quantity names an element, that atom can be of another element from one member to the next, as the one that binds comes first. Outside metals each face has its own zero, its vacuum level, so a change of binding energy between faces includes that of their potentials, and spectra wouldn't show it as it stands. Members can differ in their site and coverage, and their own records have the known errors."], "members": [{"member": "bare GaN(10-10)", "note": "2p3/2 of Cl in Cl2MoO2, bonded to Mo, and to Ga of the surface; counted from free MoO2Cl2's Cl bonded to Mo; its sort is unchecked against measurements", "r²SCAN": -2.64, "HSE06": -2.69, "PBEsol": -2.63}, {"member": "GaN(10-10), with one F on each top Ga and one H on each top N", "note": "2p3/2 of Cl in Cl2MoO2, bonded to Mo; counted from free MoO2Cl2's Cl bonded to Mo; its sort is unchecked against measurements", "r²SCAN": -1.97, "HSE06": -1.95, "PBEsol": -2.01}], "agreement": {"margin": 0.1, "all methods": {"on_each_member's_sign": {"agree": 2, "disagree": 0}, "on_each_pair's_order": {"agree": 1, "disagree": 0}}, "HSE06 against r²SCAN": {"on_each_member's_sign": {"agree": 2, "disagree": 0}, "on_each_pair's_order": {"agree": 1, "disagree": 0}, "mean_difference": -0.015, "mean_absolute_difference_as_percent_of_the_mean_size": 1.5, "mean_absolute_difference_in_changes_between_members_as_percent_of_their_mean_size": 10.4}, "PBEsol against r²SCAN": {"on_each_member's_sign": {"agree": 2, "disagree": 0}, "on_each_pair's_order": {"agree": 1, "disagree": 0}, "mean_difference": -0.015, "mean_absolute_difference_as_percent_of_the_mean_size": 1.1, "mean_absolute_difference_in_changes_between_members_as_percent_of_their_mean_size": 7.5}}}, {"quantity": "O 1s binding energy from the clean face's vacuum level, in eV", "methods_and_checks": ["Plane-wave PAW DFT in VASP 6.6.1, as the difference of total energies with and without a core hole, corrected on a surface for the hole's periodic images. Each functional takes the same structure, which r²SCAN+rVV10 in our DFT code relaxed, mostly from a learned potential's proposal. Each element's binding energies are tied to one measured line, so the functionals' agreement on their size shows little, and it's their changes between members that test them. The runs have a frozen core, and on our test molecules r²SCAN's 2p shifts of Al, Si, P and S were on average 6 to 7% larger than all-electron PySCF's, by up to 0.6 eV, and some metals' were off by as large a share or more. A small shift whose initial- and final-state parts nearly cancel can be off by a larger one. A member with unlike atoms of an element gives the sort that its note names. Unless the quantity names an element, that atom can be of another element from one member to the next, as the one that binds comes first. Outside metals each face has its own zero, its vacuum level, so a change of binding energy between faces includes that of their potentials, and spectra wouldn't show it as it stands. Members can differ in their site and coverage, and their own records have the known errors."], "members": [{"member": "bare GaN(10-10)", "note": "1s of O in Cl2MoO2, bonded to Mo, and to Ga of the surface; its own record has a doubt; its sort is unchecked against measurements. Its energy was slow to settle, probably as electrons drifted into a level that the hole pulls down, so every functional's value may include some or all of that transfer.", "r²SCAN": 536.17, "HSE06": 536.2, "PBEsol": 536.26}, {"member": "GaN(10-10), with one F on each top Ga and one H on each top N", "note": "1s of O in Cl2MoO2, bonded to Mo, and to Ga of the surface; its sort is unchecked against measurements", "r²SCAN": 537.02, "HSE06": 537.07, "PBEsol": 537.04}], "agreement": {"margin": 0.1, "all methods": {"on_each_member's_sign": {"agree": 2, "disagree": 0}, "on_each_pair's_order": {"agree": 1, "disagree": 0}}, "HSE06 against r²SCAN": {"on_each_member's_sign": {"agree": 2, "disagree": 0}, "on_each_pair's_order": {"agree": 1, "disagree": 0}, "mean_difference": 0.04, "mean_absolute_difference_as_percent_of_the_mean_size": 0.0, "mean_absolute_difference_in_changes_between_members_as_percent_of_their_mean_size": 2.4}, "PBEsol against r²SCAN": {"on_each_member's_sign": {"agree": 2, "disagree": 0}, "on_each_pair's_order": {"agree": 1, "disagree": 0}, "mean_difference": 0.055, "mean_absolute_difference_as_percent_of_the_mean_size": 0.0, "mean_absolute_difference_in_changes_between_members_as_percent_of_their_mean_size": 8.2}}}, {"quantity": "shift from free MoO2Cl2's O bonded to Mo, in eV", "methods_and_checks": ["Plane-wave PAW DFT in VASP 6.6.1, as the difference of total energies with and without a core hole, corrected on a surface for the hole's periodic images. Each functional takes the same structure, which r²SCAN+rVV10 in our DFT code relaxed, mostly from a learned potential's proposal. Each element's binding energies are tied to one measured line, so the functionals' agreement on their size shows little, and it's their changes between members that test them. The runs have a frozen core, and on our test molecules r²SCAN's 2p shifts of Al, Si, P and S were on average 6 to 7% larger than all-electron PySCF's, by up to 0.6 eV, and some metals' were off by as large a share or more. A small shift whose initial- and final-state parts nearly cancel can be off by a larger one. A member with unlike atoms of an element gives the sort that its note names. Unless the quantity names an element, that atom can be of another element from one member to the next, as the one that binds comes first. Outside metals each face has its own zero, its vacuum level, so a change of binding energy between faces includes that of their potentials, and spectra wouldn't show it as it stands. Members can differ in their site and coverage, and their own records have the known errors."], "members": [{"member": "bare GaN(10-10)", "note": "1s of O in Cl2MoO2, bonded to Mo, and to Ga of the surface; counted from free MoO2Cl2's O bonded to Mo; its own record has a doubt; its sort is unchecked against measurements. Its energy was slow to settle, probably as electrons drifted into a level that the hole pulls down, so every functional's value may include some or all of that transfer.", "r²SCAN": -2.23, "HSE06": -2.24, "PBEsol": -2.2}, {"member": "GaN(10-10), with one F on each top Ga and one H on each top N", "note": "1s of O in Cl2MoO2, bonded to Mo, and to Ga of the surface; counted from free MoO2Cl2's O bonded to Mo; its sort is unchecked against measurements", "r²SCAN": -1.37, "HSE06": -1.37, "PBEsol": -1.43}], "agreement": {"margin": 0.1, "all methods": {"on_each_member's_sign": {"agree": 2, "disagree": 0}, "on_each_pair's_order": {"agree": 1, "disagree": 0}}, "HSE06 against r²SCAN": {"on_each_member's_sign": {"agree": 2, "disagree": 0}, "on_each_pair's_order": {"agree": 1, "disagree": 0}, "mean_difference": -0.005, "mean_absolute_difference_as_percent_of_the_mean_size": 0.3, "mean_absolute_difference_in_changes_between_members_as_percent_of_their_mean_size": 1.2}, "PBEsol against r²SCAN": {"on_each_member's_sign": {"agree": 2, "disagree": 0}, "on_each_pair's_order": {"agree": 1, "disagree": 0}, "mean_difference": -0.015, "mean_absolute_difference_as_percent_of_the_mean_size": 2.5, "mean_absolute_difference_in_changes_between_members_as_percent_of_their_mean_size": 10.5}}}, {"quantity": "shift from the substrate's own line, of a surface atom that the species has changed, in eV", "methods_and_checks": ["Plane-wave PAW DFT in VASP 6.6.1, as the difference of total energies with and without a core hole, corrected on a surface for the hole's periodic images. Each functional takes the same structure, which r²SCAN+rVV10 in our DFT code relaxed, mostly from a learned potential's proposal. Each element's binding energies are tied to one measured line, so the functionals' agreement on their size shows little, and it's their changes between members that test them. The runs have a frozen core, and on our test molecules r²SCAN's 2p shifts of Al, Si, P and S were on average 6 to 7% larger than all-electron PySCF's, by up to 0.6 eV, and some metals' were off by as large a share or more. A small shift whose initial- and final-state parts nearly cancel can be off by a larger one. A member with unlike atoms of an element gives the sort that its note names. Unless the quantity names an element, that atom can be of another element from one member to the next, as the one that binds comes first. Outside metals each face has its own zero, its vacuum level, so a change of binding energy between faces includes that of their potentials, and spectra wouldn't show it as it stands. Members can differ in their site and coverage, and their own records have the known errors."], "members": [{"member": "bare GaN(10-10)", "note": "2p3/2 of surface Ga bonded to 3 N, and to O of the species; its sort is unchecked against measurements", "r²SCAN": 0.25, "HSE06": 0.29, "PBEsol": 0.23}, {"member": "GaN(10-10), with one F on each top Ga and one H on each top N", "note": "2p3/2 of surface Ga bonded to 3 N, and to O of the species; its sort is unchecked against measurements", "r²SCAN": 0.17, "HSE06": 0.18, "PBEsol": 0.17}], "agreement": {"margin": 0.1, "all methods": {"on_each_member's_sign": {"agree": 2, "disagree": 0}, "on_each_pair's_order": {"agree": 0, "disagree": 0, "too_close_to_tell": 1}}, "HSE06 against r²SCAN": {"on_each_member's_sign": {"agree": 2, "disagree": 0}, "on_each_pair's_order": {"agree": 0, "disagree": 0, "too_close_to_tell": 1}, "mean_difference": 0.025, "mean_absolute_difference_as_percent_of_the_mean_size": 11.9, "mean_absolute_difference_in_changes_between_members_as_percent_of_their_mean_size": null}, "PBEsol against r²SCAN": {"on_each_member's_sign": {"agree": 2, "disagree": 0}, "on_each_pair's_order": {"agree": 0, "disagree": 0, "too_close_to_tell": 1}, "mean_difference": -0.01, "mean_absolute_difference_as_percent_of_the_mean_size": 4.8, "mean_absolute_difference_in_changes_between_members_as_percent_of_their_mean_size": null}}}]}